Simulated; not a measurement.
{"formula": "Fe3Al2Si4", "space_group": "Cmcm", "property": "relaxed structure and ground state", "method": {"name": "r²SCAN", "program": "dft", "in_general": "The crystal is relaxed with density functional theory in a plane-wave PAW code, using r²SCAN, a meta-GGA functional, with spin. DFT starts from a learned potential's guess (PET-MAD or PET-OMat) where that lies near the starting structure, and from the starting structure too where the guess goes far. A few collinear magnetic orders are tried wherever a moment survives, and the relaxation keeps the starting symmetry unless such an order lowers it. All this is at 0 K, for perfectly ordered crystals, without zero-point energy, spin–orbit coupling, a Hubbard U or long-range dispersion forces.", "caveats": ["r²SCAN puts the magnetic metals Cr, Fe and Co too low in energy beside many of their compounds, so one that has been made can seem unstable, most of all where that element is among its competing phases. In our tests, the formation energies of CoSb, Co₂P, Zr₂Co, HfCo₂, FeGe, FeSi and Cr₃Si lay about 0.1 to 0.2 eV per atom above measured ones, but those of Pt's alloys with Cr or Fe (CrPt₃, FePt, FePt₃ and Fe₃Pt) lay about as far below."]}, "notes": ["r²SCAN puts the magnetic metals Cr, Fe and Co too low in energy beside many of their compounds, so one that has been made can seem unstable, most of all where that element is among its competing phases. In our tests, the formation energies of CoSb, Co₂P, Zr₂Co, HfCo₂, FeGe, FeSi and Cr₃Si lay about 0.1 to 0.2 eV per atom above measured ones, but those of Pt's alloys with Cr or Fe (CrPt₃, FePt, FePt₃ and Fe₃Pt) lay about as far below."], "values": {"volume_Å3_per_atom": 12.18, "density_g_per_cm3": 5.06, "formation_energy_eV_per_atom": -0.251, "cohesive_energy_eV_per_atom": 4.68, "band_gap_eV": 0.0, "magnetic_order": "none"}, "structure": {"cell": {"a": 3.626, "b": 12.121, "c": 9.977}, "sites": [["Fe", "4c", 0, 0.1471, 0.25], ["Fe", "8f", 0, 0.35, 0.1258], ["Al", "8f", 0, 0.4425, 0.6097], ["Si", "4c", 0, 0.7585, 0.25], ["Si", "4c", 0, 0.9539, 0.25], ["Si", "8f", 0, 0.1809, 0.0134]], "relaxed_in": "r²SCAN", "starting_structure": "a measured one from the Crystallography Open Database", "before_relaxation": {"space_group": "Cmcm", "cell": {"a": 3.669, "b": 12.385, "c": 10.147}, "sites": [["Fe", "4c", 0, 0.1472, 0.25], ["Fe", "8f", 0, 0.351, 0.1254], ["Al", "8f", 0, 0.4425, 0.6086], ["Si", "4c", 0, 0.7604, 0.25], ["Si", "4c", 0, 0.9552, 0.25], ["Si", "8f", 0, 0.1809, 0.015]]}}, "measured": ["Measured at 293 K: a = 3.669 Å, b = 12.385 Å and c = 10.147 Å (Yanson et al., Acta Crystallographica C, 1996; COD 2005762). The relaxed volume is 4.9% smaller. In the measured cell, the relaxed fractional coordinates put every atom within 0.03 Å of its measured place."], "notes_on_the_results": {"notes": ["Relaxed Fe₃Al₂Si₄: space group Cmcm, 18 atoms in the primitive cell, 12.18 Å³ per atom, 5.06 g/cm³", "Neighbours: Fe1 has 5 Si (2 at 2.26, 1 at 2.34 and 2 at 2.40 Å), 4 Al at 2.53 Å and 2 Fe at 2.75 Å. Fe2 has 7 Si at 2.31 to 2.53 Å, 2 Fe at 2.48 and 2.75 Å and 2 Al at 2.52 and 2.60 Å. Al has 4 Fe (1 at 2.52, 2 at 2.53 and 1 at 2.60 Å), 5 Si (2 at 2.54, 2 at 2.61 and 1 at 2.81 Å) and 2 Al at 2.60 and 2.80 Å. Si1 has 6 Fe (2 at 2.26 and 4 at 2.46 Å), 3 Si (1 at 2.37 and 2 at 2.73 Å) and 2 Al at 2.81 Å. Si2 has 5 Fe (1 at 2.34 and 4 at 2.53 Å), 1 Si at 2.37 Å and 4 Al at 2.61 Å. Si3 has 4 Fe (2 at 2.31, 1 at 2.34 and 1 at 2.40 Å), 3 Si (2 at 2.48 and 1 at 2.73 Å) and 2 Al at 2.54 Å.", "Formation energy: −0.251 eV per atom, from ferromagnetic bcc Fe (space group Im-3m), fcc Al (space group Fm-3m) and Si (space group Fd-3m).", "Cohesive energy: 4.68 eV per atom, from free atoms. The elements' own are Fe 4.67, Al 3.59, Si 4.67. The calculated values leave out spin–orbit coupling, which lowers the cohesive energy of this crystal by 0.03 eV per atom, to 4.65. That estimate has only the changes in the elements' own cohesive energies.", "Magnetism: no moments. No lower state came from starting with parallel or opposed spins.", "Band gap (r²SCAN): none, so it is a metal. Its electrons could fill whole bands, but these overlap the next by at least 1.62 eV. The density of states at the Fermi level, averaged over about 0.1 eV, is 0.17 per eV per atom."]}, "run_times": {"this_calculation": ["r²SCAN single point, 3 runs (18 atoms): from 11 s (180 k-points, light settings) to 21 s (81 k-points, spin-polarised) on 4 vCPUs (AMD EPYC), summing to 45 s.", "r²SCAN single point, 14 runs: from 9 s to 53 s (both of those: 18 atoms, 180 k-points, spin-polarised, light settings) on 16 vCPUs (AMD EPYC), summing to 4.5 min.", "r²SCAN relaxation, 5 runs (18 atoms, 180 k-points): from 15 s (7 steps) to 54 s (spin-polarised, 8 steps) on 16 vCPUs (AMD EPYC), summing to 2.9 min.", "r²SCAN single point, 3 runs (18 atoms, 144 k-points, spin-polarised, light settings): 34 s to 2.1 min each on 16 vCPUs (AMD EPYC), summing to 4.3 min.", "r²SCAN single point with band energies (18 atoms, 192 k-points, bands at 187 k-points): 18 s on 16 vCPUs (AMD EPYC).", "Together these used 3.3 vCPU-hours."]}}